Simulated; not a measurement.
{"step": "CH3NC(CH3)NCH* → CH2NC(CH3)NCH* + H*", "face": "RuAl(110)", "about": "Part of a network of reactions for the thermal atomic layer deposition of RuAl on itself. The slab was cut from the crystal at rev-vdW-DF2's lattice (a = 2.993 Å), and is 6.3 Å thick, with its lowest 50% of atoms held and Al and Ru outermost. In rev-vdW-DF2 its surface energy is 42% above that of the lowest face that was tried, (100), at chemical potentials midway between those of the film's equilibria with its two neighbouring solids. In rev-vdW-DF2's tests of this slab with Cl, CO and an adatom, a finer k-mesh than the energies' moved an energy of adsorption by up to 0.007 eV (0.4%), a wider cell (where the site was the same) by 0.01 eV (0.6%), and more held layers by 0.05 eV (2.7%), where the percentages are of those energies' mean size. The clean slab has no moment in rev-vdW-DF2, but r²SCAN+rVV10 has a magnetic state that is 1 meV an atom lower, which isn't used.", "method": "Plane-wave PAW DFT in our DFT code. rev-vdW-DF2 made the structures and vibrations, from starts that learned potentials proposed, and r²SCAN+rVV10, optB88-vdW and RPBE are single points on those structures. optB88-vdW is close kin to rev-vdW-DF2, so their agreement shows little, and RPBE has no dispersion, so it binds large fragments too weakly. A star marks what is adsorbed. Each fragment is alone in its cell on a clean face, where a film that grows is crowded and rough. Energies are electronic, with no zero-point energy unless they say so. The slab is Al32Ru32, with its lowest 32 atoms held, in a cell of 1.01 nm² by 25 Å, with a dipole correction. Its k-mesh is 2×2 shifted for structures and 3×3 for energies, which are extrapolated from a Gaussian smearing of 0.2 eV. Each energy had a search for lower electronic states. rev-vdW-DF2's also tested for a magnet, and the other methods have spin only where it found one. Wavenumbers are with the slab held still, so by the reduced mass the stretch of a bond to one of its atoms is too low, by up to about half where that atom is much the lighter. Reactants and products are each at their lowest found, and apart, from runs that aren't among those timed here. Atoms count as bonded within 1.22 times the sum of their covalent radii plus 0.1 Å, and hollows of different stacking aren't told apart.", "search": "The learned potential PET-MAD began 18 scans and 40 guesses with the bonds half made, and refined the lowest, which it also tried at 24 other places. Another learned potential climbed from 32 copies of the lowest tops. DFT tried 2 of the lowest paths, and a lower one may exist. Moves between sites and conformers are taken to be faster than the step. One calculator jumped between all these structures, which is the likely cause of any warning on its trajectory's energy.", "known_errors": ["Against 15 barriers of small molecules on Ru, Rh, Ir and NiAl, derived from measurements (three are those of functionals that match molecular beams, one of them RPBE), the mean absolute error was 0.41 eV (46% of the mean size) in rev-vdW-DF2, 0.50 (55%) in r²SCAN+rVV10, 0.35 (39%) in optB88-vdW and 0.16 (18%) in RPBE. On average rev-vdW-DF2 put the 7 from the gas 0.56 eV (77%) too low, the 5 splittings on the surface 0.29 eV (31%) too low and the 3 recombinations 0.28 eV (22%) too high. In rev-vdW-DF2, 29 differences between them of over 0.2 eV (0.87 on average) were 58% off, and 86% had the right sign. So rev-vdW-DF2 missed our pass mark (0.2 eV and 25%, with differences under 50% off and 85% right in sign). RPBE met it. Trends between faces are barely tested. No measured case had a halogen, a precursor or a large ligand, or was on Mo or a silicide.", "A random 162 steps were searched again on PET-MAD alone, about three times as hard and from another seed. In rev-vdW-DF2 its top was over 0.1 eV lower (about 14% of a typical barrier) in 24, and that much higher in 11. Only 10 of the lower ones were converged saddles that lead to the products, and those were at most 0.5 eV lower.", "As a test of the program alone, VASP made r²SCAN+rVV10 single points on the same structures for 1099 steps of smaller fragments without spin. Its barriers differed from our DFT code's by a mean 0.004 eV (0.6% of their mean size), and by at most 0.03."], "outcome": "The top is a saddle that was converged on DFT's forces, with a negative curvature along its mode. DFT relaxations from its two sides gave the structures before and after it. Those could stop at 0.05 eV/Å, so either may be a shelf and no true minimum.", "top_above_the_reactants_eV": {"rev-vdW-DF2": 0.68, "r²SCAN+rVV10": 0.66, "optB88-vdW": 0.8, "RPBE": 0.95, "range": "0.29 eV, 38% of their mean size (0.14 eV without RPBE)"}, "reaction_energy_eV": {"rev-vdW-DF2": -0.03, "r²SCAN+rVV10": -0.13, "optB88-vdW": 0.08, "RPBE": 0.26, "range": "0.39 eV, 312% of their mean size (0.21 eV without RPBE)", "signs": "differ"}, "rates": {"about": "By transition-state theory, at kT/h over the highest in free energy of the top and the two sides, with no tunnelling, diffusion or count of equivalent paths. Where two fragments meet, a constant is per site, and is to be multiplied by both coverages. The adsorbate's atoms vibrate harmonically on a rigid slab, with imaginary modes and those under 50 cm⁻¹ raised to that, which understates the entropy of what is loosely bound.", "°C": [200, 300, 400], "forward": {"rev-vdW-DF2_zero_point_change_to_the_top_eV": -0.17, "rev-vdW-DF2_prefactor_over_the_top_at_300_°C_per_s": "1.2e+12", "log10_rate_constant_per_s": {"rev-vdW-DF2": [6.5, 7.5, 8.3], "r²SCAN+rVV10": [6.8, 7.7, 8.4], "optB88-vdW": [5.3, 6.5, 7.4], "RPBE": [3.7, 5.2, 6.2], "range": [3.1, 2.5, 2.2], "range_without_RPBE": [1.5, 1.2, 1.0]}}, "backward": {"rev-vdW-DF2_zero_point_change_to_the_top_eV": 0.0, "rev-vdW-DF2_prefactor_over_the_top_at_300_°C_per_s": "8.4e+12", "log10_rate_constant_per_s": {"rev-vdW-DF2": [5.2, 6.6, 7.6], "r²SCAN+rVV10": [4.5, 6.0, 7.0], "optB88-vdW": [5.2, 6.5, 7.5], "RPBE": [5.5, 6.8, 7.7], "range": [1.0, 0.8, 0.7], "range_without_RPBE": [0.7, 0.6, 0.6]}}}, "in_rev-vdW-DF2": {"apart": {"CH3NC(CH3)NCH*": "C to 2 Ru; N to 1 Al and 1 Ru; N to 1 Ru", "CH2NC(CH3)NCH*": "C to 2 Ru; N to 1 Al and 1 Ru (×2); C to 1 Ru", "H*": "H to 2 Ru"}, "along_the_path": {"before": {"eV_against_the_top_on_the_structures_mesh": -0.69, "parting_C10–H12_Å": 1.1, "bonded": "C to 2 Ru; N to 1 Al and 1 Ru; N to 1 Ru"}, "top": {"eV_against_the_top_on_the_structures_mesh": 0.0, "parting_C10–H12_Å": 1.5, "bonded": "C to 2 Ru; N to 1 Al and 1 Ru (×2); C to 1 Ru; H to 1 Ru"}, "after": {"eV_against_the_top_on_the_structures_mesh": -0.85, "parting_C10–H12_Å": 2.73, "bonded": "C to 2 Ru; N to 1 Al and 1 Ru (×2); C to 1 Ru; H to 2 Ru"}}, "at_the_top": {"bonds_to_the_slab_Å": {"C1–Ru(s)": [2.06, 2.09], "N3–Al(s)": [1.92], "N3–Ru(s)": [2.22], "N9–Ru(s)": [2.15], "N9–Al(s)": [2.31], "C10–Ru(s)": [2.35], "H12–Ru(s)": [1.67]}, "own_bonds_Å": {"C1–N3": 1.42, "N3–C4": 1.38, "C4–C5": 1.5, "C4–N9": 1.35, "N9–C10": 1.46}, "bader_charge_e": -1.3, "bader_charges_e": {"C1": 0.02, "N3": -1.36, "C4": 0.86, "C5": 0.03, "N9": -1.19, "C10": 0.19}, "work_function_eV": {"clean": 4.91, "with_it": 3.89}, "d_band_centre_of_the_bonded_atoms_when_clean_eV": -0.83, "largest_move_of_a_slab_atom_Å": 0.21, "wavenumbers_cm-1": "848i 89 135 146 204 244 289 299 340 359 386 474 499 533 550 641 696 752 820 935 991 1010 1105 1138 1167 1199 1286 1347 1374 1408 1420 1440 1884 2939 2947 2952 2993 3040 3044", "structure_Å": "C1 0.00 0.00 1.54; H2 -0.48 0.31 2.48; N3 0.61 -1.27 1.50; C4 0.39 -2.44 2.21; C5 -0.48 -2.47 3.42; H6 -1.33 -3.16 3.29; H7 -0.90 -1.47 3.62; H8 0.09 -2.79 4.30; N9 1.05 -3.51 1.73; C10 0.80 -4.85 2.22; H11 0.06 -4.86 3.04; H12 -0.15 -5.84 1.59; H13 1.72 -5.32 2.58; Ru(s) 0.64 1.33 0.11; Ru(s) -1.07 -1.02 0.07; Al(s) 1.73 -1.15 -0.05; Al(s) -0.30 -3.55 -0.15; Ru(s) 2.37 -3.62 0.03; Ru(s) 0.68 -5.95 0.15"}}, "run_times": ["a search for a fragment's poses with the learned potential PET-MAD (77 atoms): 714 s on 16 vCPUs (AMD EPYC).", "a search for a step's saddles with the learned potential PET-MAD (77 atoms): 642 s on 16 vCPUs (AMD EPYC).", "rev-vdW-DF2 search for a saddle and its ends in our DFT code, with the learned potential PET-MAD choosing the steps (77 atoms): 1,877 s on 16 vCPUs (Intel Xeon).", "rev-vdW-DF2 relaxation of a slab in our DFT code (64 atoms): 22 s on 16 vCPUs (AMD EPYC).", "rev-vdW-DF2 single point on a slab in our DFT code, with a search for lower electronic states, 3 runs (64 to 77 atoms): 15 to 615 s each on 16 vCPUs (AMD EPYC, Intel Xeon).", "r²SCAN+rVV10 single point on a slab in our DFT code, with a search for lower electronic states, 2 runs (64 to 77 atoms): 104 to 202 s each on 16 vCPUs (AMD EPYC, Intel Xeon).", "optB88-vdW single point on a slab in our DFT code, with a search for lower electronic states, 2 runs (64 to 77 atoms): 29 to 54 s each on 16 vCPUs (AMD EPYC, Intel Xeon).", "RPBE single point on a slab in our DFT code, with a search for lower electronic states, 2 runs (64 to 77 atoms): 24 to 35 s each on 16 vCPUs (AMD EPYC).", "searches for saddles and their ends with a learned potential, and not DFT (77 atoms): 21 s on one shared H100.", "rev-vdW-DF2 force constants of an adsorbate by finite differences in our DFT code, 3 runs (77 atoms): 333 to 1,034 s each on 16 vCPUs (AMD EPYC, Intel Xeon)."]}